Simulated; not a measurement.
{"formula": "C15H19NO2S", "space_group": "P-1", "property": "orbital make-up of the electronic states", "method": {"name": "r²SCAN+rVV10, with Löwdin's projections of the states", "program": "our DFT code", "known_error": "In our tests on 61 crystals, our DFT code and VASP agreed within 0.05 eV on a centre and 1 point on a share nine times in ten, but another choice of orbitals often changes a share by 10 to 60% of itself, and typically moves a centre by 0.1 eV, or by 0.3 for an early metal's d and 0.7 for a metal's p."}, "notes": ["Our DFT code projects the states on free atoms' orbitals, made orthogonal by Löwdin's method, and our own script averages over energy, so counts and shares are approximate.", "A shell's centre is the mean energy of the middle 80% of its filled states, over all its element's atoms, and its marks are the means around their 10% and 90% points. Its count includes its share of the bonds, so a formally empty shell has one too.", "What a shell has below the lowest energy that is counted, as in the 2s bands of N, O and F, is left out, so its count can be short.", "Energies are from the valence-band top, and states are counted down to −12 eV. A shell may have gaps between its marks, so its centre is a mean and needn't be a level. Weight in a distant band can pull a mark far out, and the centre too.", "The shares of the highest filled and the lowest empty state are means over any states that are degenerate with them. Those within 0.3 eV can differ, since a flatter band nearby can outweigh that state.", "The rest of the states lies in shells that aren't named, such as most elements' outer s, or in no orbital, as between the atoms.", "The remaining notes are on the crystal's structure and ground state.", "In a crystal of molecules, the gap in r²SCAN+rVV10 was typically 35 to 45% narrower than by G₀W₀ in our tests."], "values": {"filled_shells": {"C 2p": {"electrons_per_atom": 2.9, "centre_eV": -5.09, "lower_mark_eV": -9.3, "upper_mark_eV": -1.7}, "H 1s": {"electrons_per_atom": 0.7, "centre_eV": -5.85, "lower_mark_eV": -10.0, "upper_mark_eV": -2.5}, "O 2p": {"electrons_per_atom": 4.8, "centre_eV": -4.05, "lower_mark_eV": -7.5, "upper_mark_eV": -2.3}, "N 2p": {"electrons_per_atom": 3.4, "centre_eV": -3.74, "lower_mark_eV": -8.8, "upper_mark_eV": -0.1}, "S 3p": {"electrons_per_atom": 1.6, "centre_eV": -7.16, "lower_mark_eV": -9.8, "upper_mark_eV": -4.9}}, "shares_within_0.3_eV_of_the_valence_band_top_percent": {"N 2p": 61, "H 1s": 20, "C 2p": 12, "the rest": 7}, "shares_within_0.3_eV_of_the_conduction_band_bottom_percent": {"C 2p": 87, "H 1s": 4, "the rest": 8}, "shares_of_the_highest_filled_state_percent": {"N 2p": 61, "H 1s": 20, "C 2p": 12, "the rest": 7}, "shares_of_the_lowest_empty_state_percent": {"C 2p": 88, "H 1s": 3, "S 3p": 1, "the rest": 8}}, "structure": {"cell": {"a": 6.086, "b": 8.258, "c": 13.256, "alpha": 87.02, "beta": 77.76, "gamma": 76.98}, "sites": [["C", "2i", 0.0242, 0.236, 0.3513], ["C", "2i", 0.0416, 0.2752, 0.5264], ["C", "2i", 0.0578, 0.2946, 0.7118], ["C", "2i", 0.1483, 0.343, 0.7903], ["C", "2i", 0.1644, 0.3074, 0.6081], ["C", "2i", 0.1869, 0.1591, 0.255], ["C", "2i", 0.2988, 0.9365, 0.8753], ["C", "2i", 0.3356, 0.2733, 0.191], ["C", "2i", 0.3499, 0.4025, 0.7663], ["C", "2i", 0.3525, 0.0954, 0.4079], ["C", "2i", 0.3693, 0.3631, 0.585], ["C", "2i", 0.3515, 0.28, 0.0744], ["C", "2i", 0.4023, 0.0565, 0.2935], ["C", "2i", 0.4609, 0.411, 0.6637], ["C", "2i", 0.4432, 0.8425, 0.7793], ["H", "2i", 0.0404, 0.8311, 0.4485], ["H", "2i", 0.0829, 0.6428, 0.6614], ["H", "2i", 0.1003, 0.7511, 0.2686], ["H", "2i", 0.0598, 0.3358, 0.87], ["H", "2i", 0.091, 0.8486, 0.6156], ["H", "2i", 0.1005, 0.617, 0.476], ["H", "2i", 0.1082, 0.0921, 0.2091], ["H", "2i", 0.1139, 0.9748, 0.8783], ["H", "2i", 0.2859, -0.0066, 0.4523], ["H", "2i", 0.2636, 0.1934, 0.0485], ["H", "2i", 0.2955, 0.3976, 0.2235], ["H", "2i", 0.2968, 0.4036, 0.0426], ["H", "2i", 0.3658, 0.0432, 0.89], ["H", "2i", 0.342, 0.7786, 0.7429], ["H", "2i", 0.4183, 0.4426, 0.8275], ["H", "2i", 0.3839, 0.5403, 0.3553], ["H", "2i", 0.4539, 0.3722, 0.5049], ["H", "2i", 0.4496, 0.9231, 0.2793], ["H", "2i", 0.5046, 0.1084, 0.4352], ["O", "2i", 0.2288, 0.6599, 0.9712], ["O", "2i", 0.3024, 0.8742, 0.0765], ["N", "2i", 0.1753, 0.2503, 0.4218], ["S", "2i", 0.347, 0.7924, 0.9775]], "relaxed_in": "r²SCAN+rVV10", "starting_structure": "a measured one from the Crystallography Open Database"}, "ground_state": {"method": "r²SCAN+rVV10", "program": "our DFT code", "energy_above_hull_meV_per_atom": 183, "magnetic_order": "none"}, "notes_on_the_results": {"notes": ["The remaining notes are on the crystal's structure and ground state.", "Its volume ends 7% smaller than in the measured structure from which it began. The calculation leaves out thermal and zero-point expansion."]}, "run_times": {"this_property": ["Our DFT code, r²SCAN+rVV10 single point with density of states (76 atoms, 45 k-points, 350-point k-mesh for the density of states): 2.8 min on 16 vCPUs (AMD EPYC)."]}}